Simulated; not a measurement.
{"formula": "Hf2TiRu3", "space_group": "P4/mmm", "property": "electric field gradients and quadrupole couplings", "method": {"name": "r²SCAN", "program": "dft", "known_error": "In our tests on 74 crystals, 83 quadrupole couplings of various elements lay typically 10% from the measured ones, and within 25% four times in five, though small ones can be far off."}, "notes": ["The gradients are for atoms at rest. Vzz is the tensor's principal value of largest size. A coupling is the size of eQVzz/h, for the isotope's tabulated quadrupole moment Q (Stone, IAEA, INDC(NDS)-0833, 2021). A site's number counts its element's sites in the structure's order.", "Spin–orbit coupling is left out, which can move the gradients at and beside Hf. In our tests it moved some heavy elements' by next to nothing, and Bi's in Bi₂Se₃ by over half."], "caution": "Some of these results are doubtful; see the notes after them.", "values": {"sites": {"Hf": {"Vzz_1e21_V_per_m2": null}, "Ti": {"Vzz_1e21_V_per_m2": -0.49, "asymmetry": 0.0, "Vzz_axis": "along c", "isotope": "49Ti", "quadrupole_coupling_size_MHz": 2.9, "highest_NQR_line_MHz": 0.621}, "Ru1": {"Vzz_1e21_V_per_m2": 2.47, "asymmetry": 0.0, "isotope": "101Ru", "quadrupole_coupling_size_MHz": 27.4, "highest_NQR_line_MHz": 8.23}, "Ru2": {"Vzz_1e21_V_per_m2": -1.12, "asymmetry": 0.0, "isotope": "101Ru", "quadrupole_coupling_size_MHz": 12.5, "highest_NQR_line_MHz": 3.75}}}, "structure": {"cell": {"a": 3.179, "c": 9.536}, "sites": [["Hf", "2g", 0, 0, 0.329], ["Ti", "1a", 0, 0, 0], ["Ru", "1d", 0.5, 0.5, 0.5], ["Ru", "2h", 0.5, 0.5, 0.1575]], "relaxed_in": "r²SCAN", "starting_structure": "a calculated one from the Alexandria database"}, "ground_state": {"method": "r²SCAN", "program": "dft", "energy_above_hull_meV_per_atom": 26, "magnetic_order": "none"}, "notes_on_the_results": {"notes": ["In 10²¹ V/m², Vzz comes out as +0.26 (asymmetry 0.00) at Hf. That isn't given as a value, since it changes much with the k-points.", "At Ru1 and Ru2, a coarser mesh of k-points may change the gradient by up to a quarter, or by 0.04 × 10²¹ V/m² where it is small."]}, "run_times": {"this_property": ["r²SCAN single point with electric field gradients (6 atoms, 3,888 k-points): 17 s on 16 vCPUs (AMD EPYC).", "r²SCAN single point with electric field gradients (6 atoms, 1,960 k-points): 28 s on 4 vCPUs (AMD EPYC).", "Together these used 6.4 vCPU-minutes."]}}